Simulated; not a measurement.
{"guest": "Si", "face": "RuAl(110)", "about": "Si in place of Ru, from the face inwards. That bears on whether it gathers at the face of a growing film of RuAl, or is buried in it. The face was cut from the crystal with a = 2.99 Å, with Al and Ru outermost. In r²SCAN+rVV10 a thinner clean slab has a lower magnetic state, which isn't used.", "method": "Plane-wave PAW DFT in VASP 6.6.1, with its usual datasets at 450 eV. rev-vdW-DF2 made the structures, from the proposals of the learned potential PET-MAD. RPBE, BEEF-vdW and r²SCAN+rVV10 are single points on those, with all lengths scaled to each one's own lattice. The face is an ideal one, in a small cell with no other defect, and energies are electronic unless they say otherwise. The slab is Al36Ru36, 10.6 Å thick with its lowest 24 atoms held, in a cell of 0.76 nm² by 24.1 Å. Its k-mesh is 3×3 for structures and 4×4 shifted for energies, which are extrapolated from a Gaussian smearing of 0.2 eV, and have a dipole correction. The slab's runs have no spin, and each state was tested for a magnet from one start in rev-vdW-DF2. Against rev-vdW-DF2's, lengths are +1.0% in RPBE, +0.6% in BEEF-vdW, -0.4% in r²SCAN+rVV10. The guest is counted from solid Si, and the atom that it replaces from solid Ru, which needn't be in equilibrium with this compound.", "search": "One Ru atom was replaced in each of 3 of its planes. At each site, PET-MAD relaxed 32 starts up to 1.5 Å off the site, and DFT the lowest one or two that stayed within 2.4 Å of it and left the other atoms on theirs. Any structure in which whole planes of the film had slid was set aside, even if lower, since these values are for the unfaulted film. The guest may be lower between the atoms, on top of the face, or where a neighbour has filled the site, none of which is sought here, and nor is any barrier.", "known_errors": ["Our check against measurements, mostly quoted ones, had only lone atoms in pure metals, with no halogen and only two on a lattice site. It added the interstitials' zero-point energies. For the deepest H's energy against the enthalpy of solution in the bulk, in 14 cases (H), rev-vdW-DF2 was off by a mean 0.11 eV (24% of their mean size), and by 21% in the changes between them, which met our mark. The first figure is 42% in RPBE, 52% in BEEF-vdW and 23% in r²SCAN+rVV10. For the face's state against the deepest, beside the enthalpy of segregation, in 15 cases (C, S, Si and H), rev-vdW-DF2 was off by a mean 0.29 eV (23% of their mean size), and by 56% in the changes between them, which missed our mark. The first figure is 25% in RPBE, 25% in BEEF-vdW and 30% in r²SCAN+rVV10. Those on a lattice site were off by 0.70 eV (50%) and 0.75 eV (79%), against measurements that we had marked beforehand as weak.", "In random samples, the differences between a case's states and tops moved by a mean 0.01 eV (1% of their mean size) and at most 0.10 eV, in 174 cases, with two more k-points each way in rev-vdW-DF2. Lone atoms' formation energies then moved by a mean 0.01 eV (1% of their mean size) and at most 0.14 eV, in 171 cases. The Bader charges' grid wasn't tested.", "Our DFT code, a second code with its own datasets, differed on the energies between states and tops by a mean 0.02 eV (1% of their mean size) and at most 0.14 eV, in 122 cases, and in r²SCAN+rVV10 by a mean 0.02 eV (1% of their mean size) and at most 0.15 eV, in 122 cases. It didn't repeat the formation energies.", "On lattice sites, a larger slab moved those differences in rev-vdW-DF2 by a mean 0.11 eV (13% of their mean size) and at most 0.53 eV, in 18 cases, and the formation energies by a mean 0.09 eV (5% of their mean size) and at most 0.59 eV, in 20 cases.", "Between the atoms, a larger slab moved those differences in rev-vdW-DF2 by a mean 0.08 eV (4% of their mean size) and at most 0.37 eV, in 9 cases, and the formation energies by a mean 0.05 eV (4% of their mean size) and at most 0.20 eV, in 9 cases.", "With three times the starts, on the same potential, 1 of 119 states and 1 of 15 tops were new or over 0.05 eV lower."], "sites": [{"site_under_the_outermost_atoms_Å": 0.0, "the_guest_lies": "in the site", "formation_energy_eV": {"rev-vdW-DF2": -0.78, "RPBE": -0.62, "BEEF-vdW": -0.56, "r²SCAN+rVV10": -0.86, "range": "0.30 eV, 43% of their mean size", "signs": "agree"}, "energy_over_that_at_4.2_Å_eV": {"rev-vdW-DF2": -1.54, "RPBE": -1.37, "BEEF-vdW": -1.36, "r²SCAN+rVV10": -1.57, "range": "0.21 eV, 14% of their mean size", "signs": "agree"}, "in_rev-vdW-DF2": {"move_off_the_site_Å": 0.11, "height_over_the_clean_face's_outermost_atoms_Å": -0.12, "nearest_neighbours_Å": {"Al": [2.63, 2.63, 2.68, 2.68, 2.72, 2.72], "Ru": [2.79, 2.79, 2.8, 2.8]}, "bader_charge_e": -0.8, "largest_move_of_a_film_atom_Å": 0.21, "it_and_its_neighbours_Å": "Si 0.00 0.00 -0.12; Al 0.52 -1.48 -2.23; Al -0.53 1.49 -2.23; Al 1.55 2.18 0.01; Al -1.56 -2.18 0.01; Al 2.63 -0.67 0.03; Al -2.63 0.67 0.03; Ru 0.95 -2.62 0.02; Ru -0.95 2.62 0.02; Ru 1.92 0.68 -2.05; Ru -1.92 -0.68 -2.05"}}, {"site_under_the_outermost_atoms_Å": 2.1, "the_guest_lies": "in the site", "formation_energy_eV": {"rev-vdW-DF2": -0.04, "RPBE": 0.09, "BEEF-vdW": 0.16, "r²SCAN+rVV10": 0.04, "range": "0.20 eV, of values near zero", "signs": "differ"}, "energy_over_that_at_4.2_Å_eV": {"rev-vdW-DF2": -0.79, "RPBE": -0.66, "BEEF-vdW": -0.64, "r²SCAN+rVV10": -0.67, "range": "0.15 eV, 22% of their mean size", "signs": "agree"}, "in_rev-vdW-DF2": {"move_off_the_site_Å": 0.26, "height_over_the_clean_face's_outermost_atoms_Å": -1.85, "nearest_neighbours_Å": {"Ru": [2.41, 2.41, 2.87, 2.88], "Al": [2.69, 2.7, 2.73, 2.73, 2.82, 2.83, 2.85, 2.85]}, "bader_charge_e": -0.08, "largest_move_of_a_film_atom_Å": 0.45, "it_and_its_neighbours_Å": "Si 0.00 0.00 -1.85; Ru -1.66 -0.57 -0.19; Ru 1.66 0.57 -0.19; Al -1.53 -2.20 -2.14; Al 1.52 2.21 -2.14; Al 2.61 -0.75 -2.14; Al -2.61 0.76 -2.14; Al 0.57 -1.68 0.34; Al -0.57 1.69 0.34; Al 0.50 -1.42 -4.26; Al -0.51 1.43 -4.26; Ru 0.96 -2.70 -2.08; Ru -0.96 2.71 -2.08"}}, {"site_under_the_outermost_atoms_Å": 4.2, "the_guest_lies": "in the site", "formation_energy_eV": {"rev-vdW-DF2": 0.76, "RPBE": 0.75, "BEEF-vdW": 0.8, "r²SCAN+rVV10": 0.71, "range": "0.09 eV, 12% of their mean size", "signs": "agree"}, "in_rev-vdW-DF2": {"move_off_the_site_Å": 0.19, "height_over_the_clean_face's_outermost_atoms_Å": -4.03, "nearest_neighbours_Å": {"Al": [2.63, 2.63, 2.69, 2.69, 2.72, 2.72, 2.81, 2.81], "Ru": [2.68, 2.69, 2.92, 2.92, 3.08, 3.08]}, "bader_charge_e": -0.71, "largest_move_of_a_film_atom_Å": 0.2, "it_and_its_neighbours_Å": "Si 0.00 0.00 -4.03; Al 0.54 -1.53 -1.96; Al -0.54 1.54 -1.96; Ru -1.87 -0.65 -2.22; Ru 1.87 0.66 -2.22; Al -1.53 -2.20 -4.22; Al 1.53 2.21 -4.22; Al 2.61 -0.75 -4.23; Al -2.61 0.75 -4.23; Al 0.51 -1.44 -6.39; Al -0.51 1.44 -6.39; Ru 0.97 -2.74 -4.20; Ru -0.98 2.75 -4.20; Ru -1.96 -0.69 -6.30; Ru 1.96 0.70 -6.30"}}], "run_times": ["rev-vdW-DF2 single points on a crystal at several volumes in VASP, 3 runs (2 atoms): 370 to 395 s each on 16 vCPUs (AMD EPYC).", "RPBE single points on a crystal at several volumes in VASP, 3 runs (2 atoms): 23 to 45 s each on 16 vCPUs (AMD EPYC).", "BEEF-vdW single points on a crystal at several volumes in VASP, 3 runs (2 atoms): 378 to 395 s each on 16 vCPUs (AMD EPYC).", "r²SCAN+rVV10 single points on a crystal at several volumes in VASP, 3 runs (2 atoms): 96 to 367 s each on 16 vCPUs (AMD EPYC).", "a search with the learned potential PET-MAD, 4 runs (72 atoms): 43 to 62 s each on 16 vCPUs (AMD EPYC, Intel Xeon).", "rev-vdW-DF2 relaxation of a slab in VASP, with the learned potential PET-MAD choosing the steps, 5 runs (72 atoms): 608 to 1,097 s each on 16 vCPUs (AMD EPYC, Intel Xeon).", "rev-vdW-DF2 single point on a slab in VASP, with Bader's charges by critic2, 4 runs (72 atoms): 677 to 1,001 s each on 16 vCPUs (AMD EPYC, Intel Xeon).", "RPBE, BEEF-vdW and r²SCAN+rVV10 single points on a slab in VASP, 4 runs (72 atoms): 2,503 to 4,786 s each on 16 vCPUs (AMD EPYC, Intel Xeon).", "rev-vdW-DF2 test for spin in VASP, 4 runs (72 atoms): 2,353 to 3,705 s each on 16 vCPUs (AMD EPYC, Intel Xeon)."]}